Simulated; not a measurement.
{"formula": "Ti2Pd3Al", "space_group": "Cmmm", "property": "Bader charges", "method": {"name": "r²SCAN, with Bader's analysis of the density", "program": "our DFT code", "known_error": "In our tests on over 100 crystals, our DFT code's and VASP's mean charges of an element differed by 0.01 e in the median, and by about 0.3 e at most, in perchlorates, where our DFT code's match a calculation with all the electrons."}, "notes": ["Sites are numbered by element in the order of the structure's list, and are given only where an element's atoms differ by 0.05 e or more.", "A Bader charge is not an oxidation state: in a salt it's usually smaller, and in an alloy it also counts how the atoms share the space.", "Our own script averages the atoms' charges, and gives any maximum of the density on a bond between two like atoms of a non-metal or metalloid to those atoms.", "Electrons between the atoms, as in an electride, count as an atom's unless the density has a maximum there.", "The remaining notes are on the crystal's structure and ground state.", "r²SCAN can give a metal moments that are too large, or that the real one lacks, and can choose the wrong order."], "caution": "The crystal's structure or ground state is in some doubt; see the notes after the results.", "structure": {"cell": {"a": 4.127, "b": 12.35, "c": 7.125}, "sites": [["Ti", "2a", 0, 0, 0], ["Ti", "2d", 0, 0, 0.5], ["Ti", "4i", 0, 0.3348, 0], ["Pd", "4l", 0, 0.5, 0.2693], ["Pd", "8n", 0, 0.1666, 0.2699], ["Al", "4j", 0, 0.3317, 0.5]], "relaxed_in": "r²SCAN", "starting_structure": "a calculated one from the Alexandria database"}, "values": {"mean_charges_e": {"Ti": 1.34, "Pd": -1.46, "Al": 1.7}, "charges_of_unlike_sites_e": {"Ti1": 1.29, "Ti2": 1.52, "Ti3": 1.28, "Pd1": -1.4, "Pd2": -1.49}, "mean_basin_volumes_Å3": {"Ti": 10.7, "Pd": 20.8, "Al": 6.9}}, "ground_state": {"method": "r²SCAN", "program": "our DFT code", "energy_above_hull_meV_per_atom": 26, "magnetic_order": "antiferromagnetic", "kind_of_order_is_decided_in_this_method": false}, "notes_on_the_results": {"notes": ["The remaining notes are on the crystal's structure and ground state.", "The magnetic order is undecided, since the lowest states are too close to rank with confidence."]}, "run_times": {"this_property": ["Our DFT code, r²SCAN single point with Bader charges (24 atoms, 288 k-points, spin-polarised): 77 s on 16 vCPUs (AMD EPYC)."]}}